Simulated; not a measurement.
{"property": "capture of carriers at a defect's level", "host": "4H-SiC", "formula": "SiC", "space_group": "P6_3mc", "defect": "S on a site of C next to an interstitial N", "symbol": "S_C–N_i", "level": "(0/-1)", "lies_on": "the hexagonal site of C", "method": "Every value is calculated by DFT, and not measured, in our plane-wave PAW DFT code. Each is under its method's name: the screened hybrid HSE06; DD-r²SCAN, which is r²SCAN with a share of 1/ε∞ = 0.151 of unscreened exact exchange; the middle-range hybrid HISS; or plain r²SCAN, whose gap is too narrow. The cell has 160 sites, on r²SCAN's lattice, with a shifted 2×2×2 k-mesh and smooth cutoffs centred on 480 eV (HSE06 and HISS) and 510 eV (DD-r²SCAN and r²SCAN). Each charge's start came from a search of many sites, shapes and spins in r²SCAN and HSE06, on an earlier build, or from further HSE06 relaxations that bettered it. HSE06 relaxed those starts. To find two states that a downhill path joins, one charge's structure is then given the other charge and relaxed. Each method relaxed both states at those spins, and followed each along the line through the minima, with closed shells kept unpolarised. Lower electronic states were searched for at both minima's structures, and not at the other points. The points take a looser SCF tolerance than the default, which moved a test's energy by under 0.2 meV. Where the carrier leaves its orbital on the defect, the difference of the two curves is extended as a straight line. Levels have Kumagai and Oba's correction (Phys. Rev. B 89, 195205), and count from that method's own band edges. The ions beyond the cell are added, as a second vibration that a point charge displaces, to the relaxation energies, Huang–Rhys factors, light, barriers and cross-sections. Cross-sections follow Alkauskas, Yan and Van de Walle (Phys. Rev. B 90, 075202), on each method's anharmonic curves. All take HSE06's electron–phonon coupling with the bands within 26 meV of the edge, uncorrected for the cell's charge, and a point charge's Sommerfeld factor at HSE06's harmonic mean mass. That analysis is by our own code. There is no spin–orbit coupling, dispersion term, vibrational entropy or narrowing of the gap by vibrations.", "lab_check": {"result": "This kind missed most of the marks that were set before it was compared with measurements. Only its levels passed. The figures are HSE06's, mostly for Si, Ge and GaN, and no gate oxide or silicon nitride was checked.", "levels": "Passed in HSE06 and DD-r²SCAN, and missed in the other two. 55 of 57 were found, and missed by 0.13 eV on average (10% of the gap), and by up to 0.67. DD-r²SCAN's missed by 0.13, HISS's by 0.18 and r²SCAN's by 0.28. Differences within a host missed by 0.14 eV, which is 90% of their mean size, though those over 0.2 eV had the right sign in 93% of pairs. The only three in oxides (Ga₂O₃ and ZnO) were all about 0.4 eV too shallow (34 to 71% of their depth). HSE06's gaps of GaN and AlN are 8% too narrow, and the other hybrids' 5 to 16% too wide. Oxides' gaps may be further off.", "relaxation_energies": "Missed. 20 were too large by 0.17 eV on average (53% of the measured mean), as an offset and not a factor, and the other hybrids' were larger still. In GaN about 0.07 eV of that comes from how the measured ones are defined. Changes within a host were good to 28%, and those over 0.1 eV had the right sign in 96% of pairs. Ten phonon energies were 37% too low, largely as they leave out the ions beyond the cell.", "light": "Missed. All 16 energies were too low, by 0.45 eV on average (17%; DD-r²SCAN's missed by 12% and HISS's by 11%) and by up to 1.3 in ZnO, though changes over 0.2 eV within a host all had the right sign. Ten widths in GaN were within 11% on average, but their order was unreliable.", "cross_sections": "Missed badly. 30 of 44 got a value. The 16 that release under three times their relaxation energy were off by a median factor of 10, and by up to 10⁵. The other 14 were off by a median factor of about 6,000, and by up to 10¹⁰ or more, nearly all too low, as were all 7 at attractive centres.", "barriers": "Missed. The cross-sections' own had a value for only 11, which missed by 0.02 eV on average, or as much as their size. Of the 16 classical barriers on the curves, 8 were under 0.1 eV, and the rest were 0.12 to 2.3 eV. So a high barrier or a small cross-section here doesn't show that the real capture is slow."}, "known_error": "A random sample, of 69 levels of 25 defects, was repeated in HSE06 in a cell about twice as large, at one k-point. In gaps over 2 eV the levels moved by 0.3% of the gap on average, the relaxation energies by 1.5% of their mean and the barriers by 5% of theirs. In narrower gaps those were 1.3%, 7% and 27%, the last mostly in a few cases. Cross-sections typically moved under twofold, but at worst by over 10⁵ (in Ge). By the later, fuller set of those repeats, about one in nine distances between the minima, and one in seven Huang–Rhys factors, moved by 10% or more. Searching 26 crossings in all coordinates changed their barriers by about 20% of their mean, and lowered 5 by over 0.1 eV. In a small cell, VASP's HSE06 repeated 172 sums of the two relaxation energies to 0.3% of their mean in the wider gaps, and to 0.5% in the narrower. In one more it ended in another electronic state, and was 55% higher. A barrier that rests on an extended curve is rough. Searching 61 defects again, with three times the random moves, found a lower state at 7 of their 183 stable charges (4%).", "definitions": "Q is the mass-weighted distance along the straight line from the higher charge's minimum (x = 0) to the lower's (x = 1). A charge's relaxation energy is its energy at the other's structure above its own minimum. Its phonon energy is from the cell's curvature along Q about that minimum, and its Huang–Rhys factor counts the phonons in its relaxation. A barrier on the curves is the least classical energy at which the two states meet, with the carrier at its band's edge. Tunnelling or a crossing off the line can make a real activation energy far lower, and a repulsive centre's field adds to it. Marcus's is (released − λ)²/4λ, for the mean relaxation energy λ, where the two are within twofold. A capture is inverted if it releases more than the final charge's relaxation energy. Light's energies are vertical ones, between the level and that band's edge. They're given where they lie in the gap and both charges keep the carrier on the defect, and don't show that it glows. A width is at half height, for a Gaussian. It takes one vibration along the line for all those in the cell, and so is narrower than they would give wherever soft and stiff ones both take part. A cross-section is for direct capture by many phonons alone, into one final structure, and is the coefficient over √(3kT/m), with the density-of-states mass. It leaves out capture through excited or hydrogen-like states, other vibrations, Auger capture and light, so a real one can be far larger. The carrier is taken to be in its band, though many oxides trap holes by themselves. A host's atom between the sites, with an empty site beside it, has sometimes just swung aside by about 1 Å, with its bonds whole. A small v is a vacancy.", "notes_with_values_in_HSE06_unless_they_name_another_method": ["Some of these results are doubtful; see the notes after them."], "band_gap_eV": {"HSE06": 3.14, "DD-r²SCAN": 3.5, "HISS": 3.68, "r²SCAN": 2.61}, "level_above_valence_band_eV": {"HSE06": 3.14, "DD-r²SCAN": 3.33, "HISS": 3.6, "r²SCAN": 2.69}, "distance_between_the_minima_u½Å": {"HSE06": 1.0, "DD-r²SCAN": 0.93, "HISS": 1.01, "r²SCAN": 0.81}, "longest_move_of_an_atom_Å": {"HSE06": 0.13, "DD-r²SCAN": 0.11, "HISS": 0.12, "r²SCAN": 0.1}, "part_of_each_relaxation_energy_from_ions_beyond_the_cell_eV": 0.09, "states": [{"charge": 0, "net_spin_μB": 1, "structure_in_HSE06": "One S lies 0.83 Å from a 4-fold site of C, with 1 N at 1.59 Å, 3 Si at 2.07 to 2.37 Å and 2 C at 2.56 to 2.59 Å. One N lies 0.83 Å from a 4-fold site of C, with 1 S at 1.59 Å and 2 Si at 1.71 to 1.72 Å. Those two atoms are 1.59 Å apart.", "relaxation_energy_eV": {"HSE06": 0.36, "DD-r²SCAN": 0.46, "HISS": 0.54, "r²SCAN": 0.3}, "phonon_energy_meV": {"HSE06": 34, "DD-r²SCAN": 55, "HISS": 55, "r²SCAN": 47}, "Huang_Rhys_factor": {"HSE06": 8.8, "DD-r²SCAN": 7.4, "HISS": 8.9, "r²SCAN": 5.2}}, {"charge": -1, "net_spin_μB": 0, "structure_in_HSE06": "One S lies 0.85 Å from a 4-fold site of C, with 1 N at 1.60 Å, 3 Si at 2.07 to 2.38 Å and 2 C at 2.53 to 2.61 Å. One N lies 0.82 Å from a 4-fold site of C, with 1 S at 1.60 Å and 2 Si at 1.70 to 1.72 Å. Those two atoms are 1.60 Å apart. Of the host's other atoms, these have drawn together: Si–Si from 3.08 to 2.58 Å, Si–Si from 3.08 to 2.51 Å and Si–Si from 3.08 to 2.53 Å.", "relaxation_energy_eV": {"HSE06": 0.2, "DD-r²SCAN": 0.26, "HISS": 0.29, "r²SCAN": 0.19}, "phonon_energy_meV": {"HSE06": 39, "DD-r²SCAN": 49, "HISS": 52, "r²SCAN": 40}, "Huang_Rhys_factor": {"HSE06": 3.5, "DD-r²SCAN": 4.3, "HISS": 4.7, "r²SCAN": 3.2}}], "electron_capture": {"reaction": "S_C–N_i(0) + e⁻ → S_C–N_i(-1)", "centre": "neutral", "energy_released_eV": {"HSE06": 0.0, "DD-r²SCAN": 0.17, "HISS": 0.08, "r²SCAN": -0.08}, "barrier_on_the_curves_eV": {"HSE06": 0.07, "DD-r²SCAN": 0.01, "HISS": 0.06}, "Marcus's_barrier_eV": {"HSE06": 0.07, "DD-r²SCAN": 0.03, "HISS": 0.07, "r²SCAN": 0.11}, "absorbed_light_that_frees_the_carrier_eV": {"HSE06": 0.36, "DD-r²SCAN": 0.62, "HISS": 0.62, "r²SCAN": 0.21}, "direct_multiphonon_cross_section_at_300_K_cm²": {"HSE06": 3.4e-15, "DD-r²SCAN": 4.2e-14, "HISS": 6.8e-15, "r²SCAN": 1.6e-16}, "its_range_among_the_hybrids_in_decades": 1.1, "in_HSE06": {"coupling_eV_per_u½Å": 0.15, "coupling_taken_at": "S_C–N_i(-1)", "Sommerfeld_factor_at_300_K": 1.0, "coefficient_at_300_K_cm³_per_s": 6.7e-08, "cross_section_cm²": {"150 K": 2.5e-15, "450 K": 4.4e-15}, "its_activation_energy_near_300_K_eV": 0.02}}, "hole_capture": {"reaction": "S_C–N_i(-1) + h⁺ → S_C–N_i(0)", "centre": "attractive", "energy_released_eV": {"HSE06": 3.14, "DD-r²SCAN": 3.33, "HISS": 3.6, "r²SCAN": 2.69}, "barrier_rests_on_an_extended_curve_in": "HSE06, DD-r²SCAN, HISS and r²SCAN", "barrier_on_the_curves_eV": {"HSE06": "over 2.5", "DD-r²SCAN": "over 2.5", "HISS": "over 2.5", "r²SCAN": "over 2.5"}, "Marcus's_barrier_eV": {"HSE06": "over 2.5", "DD-r²SCAN": "over 2.5", "HISS": "over 2.5", "r²SCAN": "over 2.5"}, "emitted_light_eV": {"HSE06": 2.78, "DD-r²SCAN": 2.88, "HISS": 3.06, "r²SCAN": 2.4}, "its_width_at_0_K_eV": {"HSE06": 0.42, "DD-r²SCAN": 0.47, "HISS": 0.51, "r²SCAN": 0.38}, "doubts_on_the_cross_section": "In HSE06 the capture releases over three times its relaxation energy, where one vibration gives far too little, and other routes usually take over. An attractive centre often captures much faster through its hydrogen-like states.", "direct_multiphonon_cross_section_at_300_K_cm²": {"HSE06": "under 1e-24", "DD-r²SCAN": "under 1e-24", "HISS": "under 1e-24", "r²SCAN": "under 1e-24"}, "in_HSE06": {"coupling_eV_per_u½Å": 0.0069, "coupling_taken_at": "S_C–N_i(0)", "Sommerfeld_factor_at_300_K": 13.0}}, "agreement_between_methods": {"the_level_lies": {"outside the gap": "HSE06 and r²SCAN", "in the gap's upper half": "DD-r²SCAN and HISS"}, "the_lower_barrier_on_the_curves_is": {"the electron's": "HSE06, DD-r²SCAN, HISS and r²SCAN"}, "the_electron's_capture_is": {"not inverted": "HSE06, DD-r²SCAN, HISS and r²SCAN"}, "the_hole's_capture_is": {"inverted": "HSE06, DD-r²SCAN, HISS and r²SCAN"}, "range_of_λ_among_the_hybrids_as_percent_of_its_mean": 39}, "atoms_in_HSE06": {"orbital_that_takes_the_carrier": "By Löwdin's projections at x = 0.5 and one k-point, which can make like atoms differ, it has 21% on Si4 (mostly p), and 21% on the half of the atoms that is furthest from the defect.", "bonds_and_near_distances_that_change_most_Å_from_0_to_-1": ["Si4–Si6 2.669 → 2.513", "Si4–Si7 2.688 → 2.535", "Si5–Si4 2.713 → 2.585", "Si4–S1 2.125 → 2.206", "Si7–C2 1.888 → 1.935", "Si6–C1 1.888 → 1.932"], "columns": "atom | place at x = 0, in Å from the defect's middle | move to x = 1, in Å | moments at x = 0 and 1, in μB | Bader charges likewise", "nearest_atoms": ["N1 | 0.66 -0.36 -0.25 | -0.01 -0.01 0.02 | 0.00 0.00 | -2.15 -2.15", "S1 | -0.66 0.36 0.25 | -0.03 -0.03 0.03 | 0.04 0.00 | -0.38 -0.35", "Si1 | 1.83 -1.02 0.81 | 0.00 0.00 0.00 | 0.01 0.00 | 2.95 2.95", "Si2 | 0.23 -0.10 -1.90 | -0.01 0.00 0.02 | 0.00 0.00 | 2.95 2.95", "Si3 | 0.02 2.15 1.03 | 0.00 -0.02 -0.01 | 0.04 0.00 | 2.82 2.81", "Si4 | -1.95 -1.12 1.08 | -0.10 -0.06 0.04 | 0.17 0.00 | 2.61 2.19", "Si5 | -4.65 -0.92 0.88 | 0.03 -0.02 0.02 | 0.04 0.00 | 2.87 2.85", "Si6 | -3.05 -1.82 3.40 | 0.00 0.00 -0.07 | 0.06 0.00 | 2.84 2.81", "Si7 | -3.02 -3.57 0.87 | 0.00 0.06 0.03 | 0.06 0.00 | 2.84 2.81", "C1 | -3.00 -1.82 5.29 | 0.00 0.00 -0.02 | 0.01 0.00 | -2.87 -2.86", "C2 | -3.00 -5.35 0.23 | 0.00 0.02 0.01 | 0.01 0.00 | -2.86 -2.85"]}, "curves_in_HSE06": {"columns": "x | Q in u½Å | the cell's energy in eV above its own minimum, of S_C–N_i(0) | of S_C–N_i(-1). Brackets mark a point that the curve leaves out, as one charge's electrons are changing their state there or before it, and a dash one that wasn't obtained.", "points": ["-3.01 | -3.02 | 2.605 | –", "-2.38 | -2.39 | 1.403 | –", "-2.18 | -2.19 | 1.102 | (1.371)", "-0.83 | -0.83 | 0.071 | 0.299", "0.00 | 0.00 | 0.000 | 0.108", "0.25 | 0.25 | 0.012 | 0.068", "0.50 | 0.50 | 0.055 | 0.035", "0.75 | 0.75 | 0.139 | 0.010", "1.00 | 1.00 | 0.272 | 0.000", "1.96 | 1.97 | 1.314 | 0.264", "2.39 | 2.40 | 2.076 | 0.634", "2.94 | 2.95 | 3.337 | 1.428", "3.48 | 3.50 | (4.860) | 2.628"]}, "host_crystal": {"primitive_cell_Å": ["3.0779 0.0000 0.0000", "-1.5390 2.6655 0.0000", "0.0000 0.0000 10.0772"], "supercell_matrix": [[0, 4, 0], [2, -1, -1], [-5, -2, 0]], "nearest_image_Å": 12.3, "means_over_directions_in_r²SCAN": {"optical_permittivity": 6.64, "static_permittivity": 10.0, "mean_longitudinal_optical_phonon_meV": 121}, "masses_of_one_band_and_valley_in_HSE06": {"electron": {"density_of_states": 0.35, "harmonic_mean": 0.34}, "hole": {"density_of_states": 1.6, "harmonic_mean": 0.68}}}, "notes_on_the_results": {"notes_with_values_in_HSE06_unless_they_name_another_method": ["S_C–N_i(0) is never the lowest charge (a negative U), by at least 0.71 eV: +1 and -1 are equal at 3.51 eV from the valence band's edge, though their lowest states and its own aren't all on one kind of site.", "This S_C–N_i(-1) lies 0.34 eV above the lowest that was found at that charge, and so is metastable. The level between the two charges' lowest states is at 2.80 eV from the valence band's edge.", "In HSE06 and r²SCAN the level lies outside the gap, so one of the two charges would give up its carrier to a band."]}, "run_times": ["HSE06 relaxation and search for lower electronic states in our DFT code, 4 runs (161 atoms): 26 to 47 s each on one H100.", "HSE06 in our DFT code: both charges' relaxations, the points of both curves, and the searches for lower electronic states (161 atoms): 264 s on one H100.", "HSE06 relaxation of the perfect supercell, and band edges in the primitive cell, in our DFT code (160 atoms): 14 s on one H200.", "HSE06 electron–phonon couplings with the band edges in our DFT code (161 atoms): 141 s on one H100.", "DD-r²SCAN in our DFT code: both charges' relaxations, the points of both curves, and the searches for lower electronic states (161 atoms): 296 s on one H100.", "DD-r²SCAN relaxation of the perfect supercell, and band edges in the primitive cell, in our DFT code (160 atoms): 15 s on one H200.", "HISS in our DFT code: both charges' relaxations, the points of both curves, and the searches for lower electronic states (161 atoms): 267 s on one H100.", "HISS relaxation of the perfect supercell, and band edges in the primitive cell, in our DFT code (160 atoms): 38 s on one H200.", "r²SCAN in our DFT code: both charges' relaxations, the points of both curves, and the searches for lower electronic states (161 atoms): 1,616 s on 32 vCPUs (AMD EPYC 9755).", "r²SCAN relaxation of the perfect supercell, and band edges in the primitive cell, in our DFT code (160 atoms): 17 s on 32 vCPUs (AMD EPYC)."]}